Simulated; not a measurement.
{"series": "Wet etching of SiH₂(OH)–Si(SiH₃)₃, with 3 further water molecules", "what_changes": "the etchant", "about": "These values are gathered from the members' own records, and the series may have further members that aren't given here. A pair of members is compared in the methods that have both. The methods disagree on it if two put it in opposite orders, each by more than any stated margin, and it's otherwise too close to tell if one is within that margin. Signs are counted likewise. A percentage is null where the mean size is within the margin. Agreement between methods doesn't show that they're right.", "quantities": [{"quantity": "the free-energy barrier at 25 °C, in kJ/mol, as the largest rise from the separate reactants, their complex or an intermediate", "methods_and_checks": ["Each cluster is a free molecule, whose name gives the bond that breaks after a dash, or as atoms 1 and 2 of its SMILES, and one step's rate isn't a film's etch rate. The functionals' values are def2-TZVPD single points by PySCF 2.15.1, in SMD water unless another continuum is named, on B3LYP-D4's structures, which a learned potential proposed, and with B3LYP-D4's vibrations. Any CCSD(T) is Psi4 1.11's DLPNO, with MP2's correction to the basis limit and ωB97M-V's solvation. The separate reactants are the cluster alone, and the etchant with its waters, each at 1 mol/L but for water, which is pure. Every method's barrier is along the path whose top is the lowest found by ωB97M-V, though it may start from a minimum beside that path, and every method's highest free energy is on that same path, which needn't be the lowest by the other methods. These calculations missed their check against measurements. ωB97M-V's barriers are 13 kJ/mol (17%) off on average for molecules in water, and order 49 of 53 clearly different pairs rightly, but its differences are about as far off as the measured ones are large. Against films' etch rates it's 27 kJ/mol (30%) off for Si, Ge and their compounds, and 44 (54%) too low for metals' oxides. It orders only 24 of 35 clear pairs of films rightly, and wrongly makes nitride faster than silica in dilute HF, and Ge slower than Si in H₂O₂.", {"for": ["OH⁻"], "about": "Water's own path also runs in such a bath, so a barrier above water's doesn't mean that this etchant slows the step."}, {"for": ["H₂O₂, as an oxidant", "HO₂⁻, as an oxidant", "peracetic acid, as an oxidant"], "about": "In our oxidations by peroxides, ωB97M-V is on average 14 kJ/mol (about 12% of the barrier) above CCSD(T) at 100 highest saddles whose O–O is over 1.7 Å, by up to 49, but on average level with it at 292 shorter ones. So a barrier with a long O–O is probably too high, and its choice between two mechanisms with unlike O–O lengths is unreliable."}, {"for": ["H₂O₂, as an oxidant", "HO₂⁻, as an oxidant", "peracetic acid, as an oxidant"], "about": "The products' complex is the lowest oxidised form that was found, which may lie further steps beyond the last saddle."}], "members": [{"member": "water", "note": "Direct.", "ωB97M-V": 71.5, "PBE0-D3(BJ)": 74.3, "r²SCAN-D4": 70.6, "LC-ωPBE-D3(BJ)": 86.5, "ωB97M-V in C-PCM": 84.9}, {"member": "OH⁻", "note": "Associative.", "ωB97M-V": 59.2, "PBE0-D3(BJ)": 64.2, "r²SCAN-D4": 57.1, "LC-ωPBE-D3(BJ)": 62.9, "ωB97M-V in C-PCM": 54.4}, {"member": "HF", "note": "Associative. Its record lists a doubt.", "ωB97M-V": 52.6, "PBE0-D3(BJ)": 53.3, "r²SCAN-D4": 50.5, "LC-ωPBE-D3(BJ)": 68.9, "ωB97M-V in C-PCM": 65.3}, {"member": "F⁻", "note": "Associative. Its record lists a doubt.", "ωB97M-V": 43.0, "PBE0-D3(BJ)": 49.4, "r²SCAN-D4": 46.6, "LC-ωPBE-D3(BJ)": 64.9, "ωB97M-V in C-PCM": 50.0}, {"member": "HF₂⁻", "note": "Associative.", "ωB97M-V": 53.9, "PBE0-D3(BJ)": 57.2, "r²SCAN-D4": 49.2, "LC-ωPBE-D3(BJ)": 62.9, "ωB97M-V in C-PCM": 54.8}, {"member": "H₂O₂, as an oxidant", "note": "Oxidation in several steps. Its record lists a doubt.", "ωB97M-V": 86.0, "PBE0-D3(BJ)": 69.3, "r²SCAN-D4": 56.0, "LC-ωPBE-D3(BJ)": 107.6, "ωB97M-V in C-PCM": 86.2}, {"member": "HO₂⁻, as an oxidant", "note": "Oxidation in several steps.", "ωB97M-V": 33.6, "PBE0-D3(BJ)": 45.3, "r²SCAN-D4": 39.1, "LC-ωPBE-D3(BJ)": 50.6, "ωB97M-V in C-PCM": 30.9}, {"member": "peracetic acid, as an oxidant", "note": "Oxidation in several steps.", "ωB97M-V": 77.7, "PBE0-D3(BJ)": 67.7, "r²SCAN-D4": 53.6, "LC-ωPBE-D3(BJ)": 94.9, "ωB97M-V in C-PCM": 88.3}], "agreement": {"margin": 4.0, "all methods": {"on_each_member's_sign": {"agree": 8, "disagree": 0}, "on_each_pair's_order": {"agree": 16, "disagree": 3, "too_close_to_tell": 9}}, "PBE0-D3(BJ) against ωB97M-V": {"on_each_member's_sign": {"agree": 8, "disagree": 0}, "on_each_pair's_order": {"agree": 22, "disagree": 2, "too_close_to_tell": 4}, "mean_difference": 0.4, "mean_absolute_difference_as_percent_of_the_mean_size": 11.9, "mean_absolute_difference_in_changes_between_members_as_percent_of_their_mean_size": 48.8}, "r²SCAN-D4 against ωB97M-V": {"on_each_member's_sign": {"agree": 8, "disagree": 0}, "on_each_pair's_order": {"agree": 19, "disagree": 2, "too_close_to_tell": 7}, "mean_difference": -6.85, "mean_absolute_difference_as_percent_of_the_mean_size": 15.3, "mean_absolute_difference_in_changes_between_members_as_percent_of_their_mean_size": 66.1}, "LC-ωPBE-D3(BJ) against ωB97M-V": {"on_each_member's_sign": {"agree": 8, "disagree": 0}, "on_each_pair's_order": {"agree": 22, "disagree": 1, "too_close_to_tell": 5}, "mean_difference": 15.2, "mean_absolute_difference_as_percent_of_the_mean_size": 25.5, "mean_absolute_difference_in_changes_between_members_as_percent_of_their_mean_size": 32.8}, "ωB97M-V in C-PCM against ωB97M-V": {"on_each_member's_sign": {"agree": 8, "disagree": 0}, "on_each_pair's_order": {"agree": 22, "disagree": 1, "too_close_to_tell": 5}, "mean_difference": 4.66, "mean_absolute_difference_as_percent_of_the_mean_size": 11.0, "mean_absolute_difference_in_changes_between_members_as_percent_of_their_mean_size": 40.1}}}, {"quantity": "the path's highest free energy above the separate reactants at 25 °C, in kJ/mol", "methods_and_checks": ["Each cluster is a free molecule, whose name gives the bond that breaks after a dash, or as atoms 1 and 2 of its SMILES, and one step's rate isn't a film's etch rate. The functionals' values are def2-TZVPD single points by PySCF 2.15.1, in SMD water unless another continuum is named, on B3LYP-D4's structures, which a learned potential proposed, and with B3LYP-D4's vibrations. Any CCSD(T) is Psi4 1.11's DLPNO, with MP2's correction to the basis limit and ωB97M-V's solvation. The separate reactants are the cluster alone, and the etchant with its waters, each at 1 mol/L but for water, which is pure. Every method's barrier is along the path whose top is the lowest found by ωB97M-V, though it may start from a minimum beside that path, and every method's highest free energy is on that same path, which needn't be the lowest by the other methods. These calculations missed their check against measurements. ωB97M-V's barriers are 13 kJ/mol (17%) off on average for molecules in water, and order 49 of 53 clearly different pairs rightly, but its differences are about as far off as the measured ones are large. Against films' etch rates it's 27 kJ/mol (30%) off for Si, Ge and their compounds, and 44 (54%) too low for metals' oxides. It orders only 24 of 35 clear pairs of films rightly, and wrongly makes nitride faster than silica in dilute HF, and Ge slower than Si in H₂O₂.", {"for": ["OH⁻"], "about": "Water's own path also runs in such a bath, so a barrier above water's doesn't mean that this etchant slows the step."}, {"for": ["H₂O₂, as an oxidant", "HO₂⁻, as an oxidant", "peracetic acid, as an oxidant"], "about": "In our oxidations by peroxides, ωB97M-V is on average 14 kJ/mol (about 12% of the barrier) above CCSD(T) at 100 highest saddles whose O–O is over 1.7 Å, by up to 49, but on average level with it at 292 shorter ones. So a barrier with a long O–O is probably too high, and its choice between two mechanisms with unlike O–O lengths is unreliable."}, {"for": ["H₂O₂, as an oxidant", "HO₂⁻, as an oxidant", "peracetic acid, as an oxidant"], "about": "The products' complex is the lowest oxidised form that was found, which may lie further steps beyond the last saddle."}], "members": [{"member": "water", "ωB97M-V": 71.5, "PBE0-D3(BJ)": 74.3, "r²SCAN-D4": 70.6, "LC-ωPBE-D3(BJ)": 86.5, "ωB97M-V in C-PCM": 84.9}, {"member": "OH⁻", "ωB97M-V": 40.4, "PBE0-D3(BJ)": 42.5, "r²SCAN-D4": 33.3, "LC-ωPBE-D3(BJ)": 47.8, "ωB97M-V in C-PCM": 36.2}, {"member": "HF", "ωB97M-V": 52.6, "PBE0-D3(BJ)": 53.3, "r²SCAN-D4": 50.5, "LC-ωPBE-D3(BJ)": 68.9, "ωB97M-V in C-PCM": 65.3}, {"member": "F⁻", "ωB97M-V": 43.0, "PBE0-D3(BJ)": 49.4, "r²SCAN-D4": 46.6, "LC-ωPBE-D3(BJ)": 64.9, "ωB97M-V in C-PCM": 50.0}, {"member": "HF₂⁻", "ωB97M-V": 53.9, "PBE0-D3(BJ)": 57.2, "r²SCAN-D4": 49.2, "LC-ωPBE-D3(BJ)": 62.9, "ωB97M-V in C-PCM": 54.8}, {"member": "H₂O₂, as an oxidant", "ωB97M-V": 86.0, "PBE0-D3(BJ)": 69.3, "r²SCAN-D4": 56.0, "LC-ωPBE-D3(BJ)": 107.6, "ωB97M-V in C-PCM": 86.2}, {"member": "HO₂⁻, as an oxidant", "ωB97M-V": 31.3, "PBE0-D3(BJ)": 37.0, "r²SCAN-D4": 29.0, "LC-ωPBE-D3(BJ)": 50.6, "ωB97M-V in C-PCM": 26.4}, {"member": "peracetic acid, as an oxidant", "ωB97M-V": 77.7, "PBE0-D3(BJ)": 67.7, "r²SCAN-D4": 53.6, "LC-ωPBE-D3(BJ)": 94.9, "ωB97M-V in C-PCM": 88.3}], "agreement": {"margin": 4.0, "all methods": {"on_each_member's_sign": {"agree": 8, "disagree": 0}, "on_each_pair's_order": {"agree": 19, "disagree": 2, "too_close_to_tell": 7}}, "PBE0-D3(BJ) against ωB97M-V": {"on_each_member's_sign": {"agree": 8, "disagree": 0}, "on_each_pair's_order": {"agree": 22, "disagree": 2, "too_close_to_tell": 4}, "mean_difference": -0.713, "mean_absolute_difference_as_percent_of_the_mean_size": 10.5, "mean_absolute_difference_in_changes_between_members_as_percent_of_their_mean_size": 37.9}, "r²SCAN-D4 against ωB97M-V": {"on_each_member's_sign": {"agree": 8, "disagree": 0}, "on_each_pair's_order": {"agree": 20, "disagree": 2, "too_close_to_tell": 6}, "mean_difference": -8.45, "mean_absolute_difference_as_percent_of_the_mean_size": 16.4, "mean_absolute_difference_in_changes_between_members_as_percent_of_their_mean_size": 56.2}, "LC-ωPBE-D3(BJ) against ωB97M-V": {"on_each_member's_sign": {"agree": 8, "disagree": 0}, "on_each_pair's_order": {"agree": 23, "disagree": 0, "too_close_to_tell": 5}, "mean_difference": 16.0, "mean_absolute_difference_as_percent_of_the_mean_size": 28.0, "mean_absolute_difference_in_changes_between_members_as_percent_of_their_mean_size": 27.2}, "ωB97M-V in C-PCM against ωB97M-V": {"on_each_member's_sign": {"agree": 8, "disagree": 0}, "on_each_pair's_order": {"agree": 23, "disagree": 0, "too_close_to_tell": 5}, "mean_difference": 4.46, "mean_absolute_difference_as_percent_of_the_mean_size": 11.8, "mean_absolute_difference_in_changes_between_members_as_percent_of_their_mean_size": 38.1}}}, {"quantity": "the free energy of the whole reaction with the neutral reagent, between separate molecules with no explicit water at 25 °C, in kJ/mol", "methods_and_checks": ["Each cluster is a free molecule, whose name gives the bond that breaks after a dash, or as atoms 1 and 2 of its SMILES, and one step's rate isn't a film's etch rate. The functionals' values are def2-TZVPD single points by PySCF 2.15.1, in SMD water unless another continuum is named, on B3LYP-D4's structures, which a learned potential proposed, and with B3LYP-D4's vibrations. Any CCSD(T) is Psi4 1.11's DLPNO, with MP2's correction to the basis limit and ωB97M-V's solvation. The separate reactants are the cluster alone, and the etchant with its waters, each at 1 mol/L but for water, which is pure.", "Against eight measured equilibria, ωB97M-V's net reactions are 28 kJ/mol (109%) too favourable for the four in which HF replaces a borate's OH, and 6 (47%) off on average for the rest.", {"for": ["HF"], "about": "Against the NBS tables (Wagman et al., J. Phys. Chem. Ref. Data 11, Suppl. 2, 1982), ωB97M-V in SMD hydrates a lone HF 14 kJ/mol (43%) too weakly, and a water 4 kJ/mol (16%) too strongly, which by itself makes the side with HF too high."}], "members": [{"member": "water", "ωB97M-V": -104.3, "PBE0-D3(BJ)": -83.3, "r²SCAN-D4": -97.7, "LC-ωPBE-D3(BJ)": -88.7, "CCSD(T)": -99.4, "ωB97M-V in C-PCM": -108.3}, {"member": "HF", "ωB97M-V": -138.2, "PBE0-D3(BJ)": -115.4, "r²SCAN-D4": -133.1, "LC-ωPBE-D3(BJ)": -121.6, "CCSD(T)": -133.6, "ωB97M-V in C-PCM": -139.7}, {"member": "H₂O₂, as an oxidant", "ωB97M-V": -498.2, "PBE0-D3(BJ)": -472.3, "r²SCAN-D4": -486.6, "LC-ωPBE-D3(BJ)": -486.9, "CCSD(T)": -505.6, "ωB97M-V in C-PCM": -500.2}, {"member": "peracetic acid, as an oxidant", "ωB97M-V": -501.6, "PBE0-D3(BJ)": -473.3, "r²SCAN-D4": -480.5, "LC-ωPBE-D3(BJ)": -491.3, "CCSD(T)": -506.2, "ωB97M-V in C-PCM": -501.6}], "agreement": {"margin": 4.0, "all methods": {"on_each_member's_sign": {"agree": 4, "disagree": 0}, "on_each_pair's_order": {"agree": 5, "disagree": 1}}, "PBE0-D3(BJ) against ωB97M-V": {"on_each_member's_sign": {"agree": 4, "disagree": 0}, "on_each_pair's_order": {"agree": 5, "disagree": 0, "too_close_to_tell": 1}, "mean_difference": 24.5, "mean_absolute_difference_as_percent_of_the_mean_size": 7.9, "mean_absolute_difference_in_changes_between_members_as_percent_of_their_mean_size": 1.6}, "r²SCAN-D4 against ωB97M-V": {"on_each_member's_sign": {"agree": 4, "disagree": 0}, "on_each_pair's_order": {"agree": 5, "disagree": 0, "too_close_to_tell": 1}, "mean_difference": 11.1, "mean_absolute_difference_as_percent_of_the_mean_size": 3.6, "mean_absolute_difference_in_changes_between_members_as_percent_of_their_mean_size": 3.4}, "LC-ωPBE-D3(BJ) against ωB97M-V": {"on_each_member's_sign": {"agree": 4, "disagree": 0}, "on_each_pair's_order": {"agree": 5, "disagree": 0, "too_close_to_tell": 1}, "mean_difference": 13.5, "mean_absolute_difference_as_percent_of_the_mean_size": 4.3, "mean_absolute_difference_in_changes_between_members_as_percent_of_their_mean_size": 1.5}, "CCSD(T) against ωB97M-V": {"on_each_member's_sign": {"agree": 4, "disagree": 0}, "on_each_pair's_order": {"agree": 5, "disagree": 0, "too_close_to_tell": 1}, "mean_difference": -0.625, "mean_absolute_difference_as_percent_of_the_mean_size": 1.7, "mean_absolute_difference_in_changes_between_members_as_percent_of_their_mean_size": 3.0}, "ωB97M-V in C-PCM against ωB97M-V": {"on_each_member's_sign": {"agree": 4, "disagree": 0}, "on_each_pair's_order": {"agree": 5, "disagree": 0, "too_close_to_tell": 1}, "mean_difference": -1.88, "mean_absolute_difference_as_percent_of_the_mean_size": 0.6, "mean_absolute_difference_in_changes_between_members_as_percent_of_their_mean_size": 0.8}}}]}